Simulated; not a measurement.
{"formula": "Mg2CoGa3", "space_group": "Cmcm", "property": "relaxed structure and formation energy", "method": {"name": "r²SCAN", "program": "dft", "known_error": "On magnetic metals in our tests, it missed measured formation enthalpies by 0.08 eV per atom and volumes by 2% on average. Its competing phases and elements may have used any of our builds. Put on one zero, their energies agreed within 0.13 meV per atom in nine of ten, but about one magnetic run in fifty ended in another state."}, "notes": ["A learned potential took the relaxation's first steps, and DFT finished it. No distortion of lower symmetry was looked for, except any that an order of spins or orbitals brings, so the crystal may be unstable against one.", "The hull is built from a list of measured and predicted phases of these elements, in the same method. Most of those were relaxed by a learned potential and then loosely by DFT, which in a few left the potential's cell as it was.", "In our tests the cohesive energies of 22 transition metals missed by 0.4 eV per atom on average, and a compound carries its elements' errors in proportion.", "The states at the Fermi level are averaged over about 0.1 eV.", "A label such as Ga1 counts that element's sites, in the structure's order.", "The formation energy is relative to hcp Mg, ferromagnetic fcc Co (lower in r²SCAN than its usual form) and α-Ga.", "Our list of phases has no other structure of this formula, so none was compared.", "r²SCAN puts the magnetic metals Cr, Fe and Co too low in energy beside many of their compounds, so one that has been made can seem unstable, most of all where that element is among its competing phases. In our tests, the formation energies of CoSb, Co₂P, Zr₂Co, HfCo₂, FeGe, FeSi and Cr₃Si lay about 0.1 to 0.2 eV per atom above measured ones, but those of Pt's alloys with Cr or Fe (CrPt₃, FePt, FePt₃ and Fe₃Pt) lay about as far below."], "caution": "Some of these results are doubtful; see the notes after them.", "structure": {"cell": {"a": 5.258, "b": 8.531, "c": 8.369}, "sites": [["Mg", "8f", 0, 0.3281, 0.0656], ["Co", "4c", 0, 0.839, 0.25], ["Ga", "4a", 0, 0, 0], ["Ga", "8g", 0.2393, 0.5916, 0.25]], "relaxed_in": "r²SCAN", "before_relaxation": {"source": "a calculated one, made by putting other elements into a structure from the Materials Project or the Crystallography Open Database and relaxing it with the learned potential PET-OMat", "space_group": "Cmcm", "cell": {"a": 5.336, "b": 8.574, "c": 8.475}, "sites": [["Mg", "8f", 0, 0.3301, 0.0655], ["Co", "4c", 0, 0.8412, 0.25], ["Ga", "4a", 0, 0, 0], ["Ga", "8g", 0.239, 0.5928, 0.25]]}}, "values": {"formation_energy_eV_per_atom": -0.177, "energy_above_hull_meV_per_atom": 27, "cohesive_energy_eV_per_atom": 2.95, "band_gap_eV": 0.0, "states_at_fermi_level_per_eV_per_atom": 0.35, "unenhanced_sommerfeld_coefficient_mJ_per_K2_per_mol_of_atoms": 0.82, "density_g_per_cm3": 5.6, "volume_Å3_per_atom": 15.64, "magnetic_order": "antiferromagnetic", "kind_of_order_is_decided_in_this_method": false, "net_moment_μB_per_formula_unit": 0.0, "dimensions_of_bonding": 3, "is_polar": false, "nearest_neighbours_Å": {"Co–Ga": 2.46, "Mg–Ga": 2.85}, "neighbours": {"Mg": "9 Ga at 2.85 to 3.06 Å, 3 Co (1 at 3.00 and 2 at 3.05 Å) and 4 Mg (1 at 3.09, 1 at 3.13 and 2 at 3.15 Å)", "Co": "6 Ga (2 at 2.46, 2 at 2.50 and 2 at 2.55 Å) and 6 Mg (2 at 3.00 and 4 at 3.05 Å) [icosahedron]", "Ga1": "2 Co at 2.50 Å, 4 Ga at 2.62 Å and 6 Mg (2 at 2.85 and 4 at 3.06 Å) [icosahedron]", "Ga2": "2 Co at 2.46 and 2.55 Å, 4 Ga (1 at 2.52, 2 at 2.62 and 1 at 2.74 Å) and 6 Mg (2 at 2.89 and 4 at 3.00 Å) [icosahedron]"}, "lowest_mixture_of_other_formulas": [{"formula": "MgCoGa2", "space_group": "P2_1/c", "share_of_atoms": 0.667, "formation_energy_eV_per_atom": -0.219, "structure_is_from": "OQMD"}, {"formula": "MgGa", "space_group": "Cmcm", "share_of_atoms": 0.333, "formation_energy_eV_per_atom": -0.173, "structure_is_by_analogy": true}], "energy_above_that_mixture_meV_per_atom": 27}, "notes_on_the_results": {"notes": ["The relaxed crystal is itself among the listed phases, one built by analogy with a form of Mg₂MnGa₃.", "The magnetic order is undecided, since the lowest states are too close to rank with confidence. DFT often gives a metal weak moments that the real one lacks, so this one's may not be real."]}, "run_times": {"relaxation_and_ground_state": ["The learned potential PET-OMat, first guess at the structure, which DFT may not use (12 atoms): 6 s on 4 vCPUs (AMD EPYC).", "r²SCAN single point, 6 runs: from 11 s (12 atoms, 180 k-points, light settings) to 47 s (24 atoms, 96 k-points, spin-polarised, light settings) on 4 vCPUs, summing to 2.6 min.", "r²SCAN single point, 9 runs (spin-polarised): from 11 s (24 atoms, 96 k-points, light settings) to 23 s (24 atoms, 240 k-points) on 16 vCPUs (AMD EPYC), summing to 2.9 min.", "r²SCAN relaxation (12 atoms, 240 k-points, spin-polarised, 6 steps): 94 s on 4 vCPUs (Intel Xeon 6975P-C).", "r²SCAN relaxation (12 atoms, 500 k-points, spin-polarised, 5 steps): 5 s on one H100 GPU.", "r²SCAN relaxation, 2 runs (spin-polarised): 54 s (12 atoms, 480 k-points, 5 steps) and 80 s (24 atoms, 240 k-points, 4 steps) on 16 vCPUs (AMD EPYC).", "r²SCAN single point (12 atoms, 180 k-points, spin-polarised, light settings): 3.1 min on 4 vCPUs (Intel Xeon Platinum 8488C).", "r²SCAN single point with band energies (24 atoms, 240 k-points, bands at 173 k-points, spin-polarised): 2.3 min on 16 vCPUs (AMD EPYC).", "Together these used 2.5 vCPU-hours and 5 s of an H100."]}}